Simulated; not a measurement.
{"formula": "TlCu2Br3", "space_group": "Cmcm", "property": "effective masses", "method": {"name": "r²SCAN+rVV10 without spin–orbit coupling or phonons, as the bare bands' conductivity masses, averaged over each edge's carriers at 300 K", "program": "The DFT code and BoltzTraP2 26.3.1", "known_error": "Without spin–orbit coupling, masses in compounds of Tl, Pb, Bi, Po or At can be far off, and in our tests on two lead chalcogenides were about four times the measured ones or more."}, "notes": ["A carrier's mass is the harmonic mean over directions.", "The distance to the next band is the least at one k-point, among the states within 0.1 eV of the edge.", "Spin–orbit coupling on its heavy atoms can change the masses markedly.", "Coordinates of k are in the reciprocal axes of the conventional cell.", "The remaining notes are on the crystal's structure and ground state.", "r²SCAN binds monovalent Cu in halides too weakly against divalent Cu and the metal, by 0.3 to 0.5 eV for each Cu atom in our tests against measurement. So it makes the real CuCl, CuBr and CuI unstable, and halides with less Cu too stable.", "r²SCAN+rVV10 puts Cu's and Ag's filled d levels too high, so such a compound's gap is typically 1 to 2 eV too narrow, and can close.", "With spin–orbit coupling a gap in r²SCAN+rVV10 is usually too narrow, so it needn't be nearer the real one than the gap without."], "values": {"electron_mass_mₑ": 0.59, "electron_masses_by_direction_mₑ": {"along a": 0.51, "along c": 0.56, "along b": 0.75}, "electron_density_of_states_mass_mₑ": 0.58, "effective_density_of_conduction_states_at_300_K_per_cm3": 1.1e+19, "conduction_bottom_at": "zone-boundary point k = (0, 1, 0)", "distance_to_the_next_conduction_band_eV": 0.44, "hole_mass_mₑ": 2.8, "hole_masses_by_direction_mₑ": {"along c": 1.5, "along a": 3.6, "along b": 7.3}, "hole_density_of_states_mass_mₑ": 4.3, "effective_density_of_valence_states_at_300_K_per_cm3": 2.2e+20, "valence_top_at": "near k = (0, 0, 0.31)", "distance_to_the_next_valence_band_eV": 0.03}, "structure": {"cell": {"a": 9.803, "b": 12.402, "c": 5.135}, "sites": [["Tl", "4c", 0, 0.2015, 0.25], ["Cu", "8e", 0.3248, 0, 0], ["Br", "4c", 0, 0.6126, 0.25], ["Br", "8g", 0.2053, 0.8661, 0.25]], "relaxed_in": "r²SCAN+rVV10", "starting_structure": "a calculated one, made by putting other elements into a structure from the Materials Project or the Crystallography Open Database and relaxing it with the learned potential PET-OMat"}, "ground_state": {"method": "r²SCAN+rVV10", "program": "dft", "energy_above_hull_meV_per_atom": 28, "magnetic_order": "none"}, "run_times": {"this_property": ["r²SCAN+rVV10 single point with band energies, 5 runs (12 atoms, 32 k-points): from 7 s (bands at 42 k-points) to 26 s (bands at 320 k-points) on 16 vCPUs, summing to 82 s.", "r²SCAN+rVV10 single point with band energies (12 atoms, 32 k-points, bands at 1 k-point): 6 s on 4 vCPUs (AMD EPYC).", "BoltzTraP2, band interpolation and Boltzmann transport (12 atoms, 10 bands, 475 irreducible k-points): 5 s on 4 vCPUs (AMD EPYC).", "Together these used 23 vCPU-minutes."]}}